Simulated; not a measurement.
{"formula": "Ca2TaN3", "space_group": "Cmc2_1", "property": "Pockels effect", "method": {"name": "r²SCAN perturbation theory for χ⁽²⁾, the Raman tensors, the Born charges and the vibrations at Γ, in a clamped cell at 0 K and at low optical frequency", "program": "The DFT code, with our own scripts for combining those by Veithen, Gonze and Ghosez's formula", "known_error": "In our tests on ten bulk crystals with gaps over 1.5 eV in r²SCAN, a main entry was typically 16% from the measured one and 0.6 to 1.3 times it, but three or four times off against films of AlN and GaN, and other entries were rougher."}, "notes": ["r is in Voigt's notation, with x, y and z along a, b and c. Symmetry gives the entries that aren't listed, and all change sign in the inverted crystal.", "Each largest value is over all polarisations of the light and directions of the field. The field's sense, which isn't given, is the one that makes r positive, and its parts' signs follow that.", "A field E changes the refractive index n by −n³rE/2.", "The values leave out spin–orbit coupling.", "The remaining notes are on the crystal's structure and ground state.", "The gap in r²SCAN is typically 20 to 30% too narrow, by our tests.", "With spin–orbit coupling a gap in r²SCAN is usually too narrow, so it needn't be nearer the real one than the gap without."], "structure": {"cell": {"a": 11.34, "b": 6.696, "c": 5.123}, "sites": [["Ca", "8b", 0.1648, 0.1637, 0], ["Ta", "4a", 0, 0.3408, 0.4668], ["N", "4a", 0, 0.3747, 0.0876], ["N", "8b", 0.1428, 0.1914, 0.5249]], "relaxed_in": "r²SCAN", "starting_structure": "a calculated one from the Alexandria database"}, "values": {"largest_r_pm_per_V": 1.28, "largest_n3r_pm_per_V": 14.1, "largest_n3r_over_the_permittivity_along_the_field_pm_per_V": 1.5, "of_the_largest_r": {"light_polarised": "at θ = 63° from z and φ = 90° from x", "field": "at θ = 51° from z and φ = 90° from x", "electrons_part_pm_per_V": 0.42, "ions_part_pm_per_V": 0.85, "clamped_permittivity_along_the_field": 10.7, "vibrations_that_give_most": [{"frequency_cm-1": 671, "part_pm_per_V": 0.34, "kinetic_energy": "96% on N"}, {"frequency_cm-1": 328, "part_pm_per_V": 0.3, "kinetic_energy": "88% on N"}, {"frequency_cm-1": 589, "part_pm_per_V": 0.3, "kinetic_energy": "92% on N"}]}, "of_the_largest_n3r": {"light_polarised": "at θ = 57° from z and φ = 90° from x", "field": "at θ = 60° from z and φ = 90° from x", "refractive_index": 2.231, "r_pm_per_V": 1.27, "electrons_part_pm_per_V": 0.41, "ions_part_pm_per_V": 0.86, "vibrations_that_give_most": [{"frequency_cm-1": 589, "part_pm_per_V": 0.38, "kinetic_energy": "92% on N"}, {"frequency_cm-1": 328, "part_pm_per_V": 0.26, "kinetic_energy": "88% on N"}]}, "of_the_largest_n3r_over_the_permittivity": {"light_polarised": "at θ = 46° from z and φ = 90° from x", "field": "at θ = 83° from z and φ = 90° from x", "refractive_index": 2.242, "r_pm_per_V": 1.23, "electrons_part_pm_per_V": 0.47, "ions_part_pm_per_V": 0.76, "clamped_permittivity_along_the_field": 9.25, "vibrations_that_give_most": [{"frequency_cm-1": 589, "part_pm_per_V": 0.47, "kinetic_energy": "92% on N"}, {"frequency_cm-1": 416, "part_pm_per_V": -0.3, "kinetic_energy": "89% on N"}]}, "r_pm_per_V": {"r23": -1.25, "r42": -1.21, "r33": 0.84, "r13": -0.7, "r51": -0.33}, "electrons_parts_pm_per_V": {"r23": -0.54, "r42": -0.52, "r33": 1.31, "r13": -0.17, "r51": -0.16}, "ions_parts_pm_per_V": {"r23": -0.71, "r42": -0.69, "r33": -0.47, "r13": -0.53, "r51": -0.17}, "refractive_indices_for_light_polarised": {"along a": 2.23, "along b": 2.215, "along c": 2.273}}, "ground_state": {"method": "r²SCAN", "program": "dft", "energy_above_hull_meV_per_atom": 0, "magnetic_order": "none"}, "notes_on_the_results": {"notes": ["The electrons' response keeps r²SCAN's own gap, which is about 3.4 eV on its k-mesh, though a mesh can miss the band edges. The cell is clamped, as above its acoustic resonances, so the part that a piezoelectric strain adds is left out."]}, "run_times": {"this_property": ["r²SCAN DFPT Raman tensors and χ⁽²⁾ with their ground state (12 atoms, 3×3×3 k-mesh, 4×4×4 k-mesh for the density and further k-points of its own for the field's response): 60 s on 16 vCPUs (Intel Xeon).", "r²SCAN DFPT Γ-point phonons, permittivity and Born charges with their ground state (12 atoms, 48 k-points, further k-points of its own for the field's response): 22 s on 16 vCPUs (AMD EPYC).", "Together these used 22 vCPU-minutes."]}}